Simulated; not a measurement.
{"material": "amorphous Hf₄₈La₃₈Al₁₄ oxide", "family": "amorphous high-κ oxides", "design": {"base": "Hf", "second": "Al", "second_percent": 14, "third": "La", "third_percent": 38, "fourth": null, "fourth_percent": 0, "nitrogen": 0}, "nominal_atomic_percent": {"Al": 5.11, "Hf": 17.52, "La": 13.87, "O": 63.5}, "method": "The learned potential PET-MAD-S 1.6 cooled 6 melts of about 99 atoms (starting temperature 4300 to 4500 K) at 96 to 99 K/ps, with its pressure corrected to DFT's, to 45% of their starting temperature, and then to 300 K in a few ps. r²SCAN+rVV10 then relaxed each glass's atoms and volume at 0 K. Springs kept the hot anions from pairing. So fast a quench leaves more disorder than a real glass has, and the composition may really crystallise or unmix. VASP then calculated the cells in r²SCAN+rVV10 at one k-point, without spin. A cell counts as relaxed if no force is over 0.15 eV/Å. A learned potential proposes how the ions follow a strain or a field, and directions in which it slides are pinned. That can leave one cell's modulus a fifth too high. The moduli are Voigt's averages, an upper bound. Neighbours are counted within 1.32 times the cation's usual distance to its three nearest anions, and their means are over the cations. The mean bond length averages each kind of bond's median. The formation energy is from the elements' crystals and molecules, whose runs had their own cutoff and k-meshes, with no correction. The electrons' responses are plain r²SCAN's. The spectrum is of independent electrons on a finer mesh, with the empty bands raised by HSE06's shift. Tauc's line is fitted where α is 30,000 to 200,000 per cm, and no gap is given where it ends well below the cells' lowest transitions. The index is at 633 nm, from ε∞ in a finite field, with that spectrum's dispersion.", "check_against_measurements": {"summary": "Against measurements on dense films and bulk glasses of oxides and oxynitrides, this method's mean error, and its root-mean-square error in a change, were: density 1% low and 5% (45 cases); Young's modulus 18% low and 21% (29 cases); index 1% high and 3% (34 cases); dielectric constant κ 3% low and 37% (76 cases); Tauc gap 13% low and 23% (31 cases, and 1 with no value). Over amorphous materials of all sorts, they were 1% high and 2% for 50 bond lengths, and 1% high and 13% for 53 coordination numbers. No formation energy or thermal conductivity was compared.", "properties": {"density": {"bar": "met", "least_change_taken_as_resolved": "12%"}, "Young's modulus": {"bar": "missed, with an error in a change of 21% (23% among films), against a bar of 11% and 64% for predicting no change", "least_change_taken_as_resolved": "26%"}, "refractive index": {"bar": "missed, with an error in a change of 4.1% among films, against a bar of 3.5% and 19% for predicting no change", "least_change_taken_as_resolved": "7%"}, "dielectric constant κ": {"bar": "missed, with an error in a change of 37% (45% among films), against a bar of 15% and 90% for predicting no change", "least_change_taken_as_resolved": "57%"}, "Tauc gap": {"bar": "missed, with an error in a change of 23%, against a bar of 9% and 39% for predicting no change", "least_change_taken_as_resolved": "26%"}, "mean bond length": {"bar": "missed, with an error in a change of 2.7% among films, against a bar of 2% and 22% for predicting no change", "least_change_taken_as_resolved": "4%"}, "mean coordination number": {"bar": "missed, with an error in a change of 13% (15% among films), against a bar of 10% and 69% for predicting no change", "least_change_taken_as_resolved": "17%"}}}, "known_limit": "In the comparison with measurements, five of nine films with much La or Zr had a calculated κ of 1.6 to 1.8 times the measured one, though two of LaLuO₃ had a third too little. So a rise in κ that comes from adding either may not be real.", "density_g_per_cm3": {"mean": 7.336, "standard_error": 0.122, "cells": 6}, "youngs_modulus_gpa": {"mean": 111.072, "standard_error": 7.281, "cells": 6}, "refractive_index": {"mean": 2.015, "standard_error": 0.006, "cells": 4}, "static_dielectric_constant": {"mean": 20.503, "standard_error": 0.643, "cells": 4}, "tauc_gap_ev": {"mean": 5.507, "standard_error": 0.044, "cells": 4}, "mean_coordination": {"mean": 6.227, "standard_error": 0.125, "cells": 6}, "mean_bond_length_angstrom": {"mean": 2.234, "standard_error": 0.01, "cells": 6}, "formation_energy_ev_per_atom": {"mean": -3.691, "standard_error": 0.007, "cells": 6}, "reuss_lower_bound_on_youngs_modulus_gpa": 102.539, "neighbours": {"Al": {"O": {"number": 4.333, "median_distance_angstrom": 1.782}}, "Hf": {"O": {"number": 6.048, "median_distance_angstrom": 2.086}}, "La": {"O": {"number": 7.146, "median_distance_angstrom": 2.494}}, "O": {"Al": {"number": 0.346, "median_distance_angstrom": 1.782}, "Hf": {"number": 1.673, "median_distance_angstrom": 2.086}, "La": {"number": 1.559, "median_distance_angstrom": 2.494}}}, "spectrum": {"note": "Near and below the gap it includes the defect states that so fast a quench leaves.", "photon_energy_ev": [4.5, 5.0, 5.5, 6.0, 6.5, 7.0, 7.5, 8.0, 8.5], "epsilon_2": [0.0, 0.0, 0.039, 0.339, 1.253, 2.817, 4.047, 4.422, 4.737]}, "notes_on_the_results": {"remarks": ["HSE06's highest filled and lowest empty levels at Γ, which may be a defect's, lie 5.31, 5.13, 5.30, 5.08 eV apart in the cells. It puts the six levels on each side of the gap 1.15 eV further apart, on average, than r²SCAN does.", "Tauc's line is fitted to the cells' mean r²SCAN spectrum of independent electrons, raised by that much, where α is 30,000 to 200,000 cm⁻¹. α first reaches 10,000 cm⁻¹ at 5.65 eV and 100,000 cm⁻¹ at 6.35 eV.", "The cells' own indices are 2.018, 2.009, 2.003, 2.032, and those cells' mean density is 7.358 g/cm³."]}, "run_times": ["melt and quench on the learned potential PET-MAD-S 1.6 (with VASP's single points, to correct its pressure), 6 runs (96 to 104 atoms): 7,357 to 9,866 s each on 4 vCPUs (AMD EPYC).", "r²SCAN+rVV10 relaxation in VASP, 6 runs (96 to 104 atoms): 677 to 2,571 s each on 16 vCPUs (AMD EPYC).", "r²SCAN response to a field in VASP, 4 runs (96 to 104 atoms): 1,416 to 2,311 s each on 16 vCPUs (Intel Xeon).", "r²SCAN+rVV10 force constants in VASP, 4 runs (96 to 104 atoms): 834 to 2,279 s each on 16 vCPUs (AMD EPYC).", "r²SCAN+rVV10 elastic constants in VASP, 6 runs (96 to 104 atoms): 1,589 to 4,162 s each on 16 vCPUs (AMD EPYC, Intel Xeon).", "HSE06 levels in VASP, 4 runs (96 to 104 atoms): 322 to 426 s each on 16 vCPUs (AMD EPYC, Intel Xeon).", "r²SCAN optical spectrum in VASP, 4 runs (96 to 104 atoms): 1,140 to 1,863 s each on 16 vCPUs (AMD EPYC)."]}